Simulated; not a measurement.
{"formula": "SrScPt2Al", "space_group": "I-4m2", "property": "plasma frequency and Fermi velocity", "method": {"name": "r²SCAN", "program": "The DFT code and BoltzTraP2 26.3.1", "known_error": "In our tests on 28 metals, its plasma frequencies missed the measured ones by 13% in the median and were mostly too high, most of all in the magnets Fe and FeSn, at 1.7 and 2.6 times the measured."}, "notes": ["BoltzTraP2 interpolated the bands from 180 irreducible k-points. The sums over the Fermi surface are at 300 K, without spin–orbit coupling. The plasma frequency is Drude's, unscreened. All electrons are taken to have one mean free path λ, which isn't calculated. Correlations that make electrons heavier are left out."], "values": {"plasma_frequency_eV": 3.92, "rms_fermi_velocity_1e5_m_per_s": 4.65, "resistivity_times_mean_free_path_1e-16_ohm_m2": 16.3, "lowest_plasma_frequency_eV": 3.84, "highest_plasma_frequency_eV": 3.95, "resistivity_times_mean_free_path_along_best_axis_1e-16_ohm_m2": 15.4, "resistivity_times_mean_free_path_along_worst_axis_1e-16_ohm_m2": 18.5}, "structure": {"cell": {"a": 4.272, "c": 11.72}, "sites": [["Sr", "2a", 0, 0, 0], ["Sc", "2c", 0, 0.5, 0.25], ["Pt", "4e", 0, 0, 0.3827], ["Al", "2d", 0, 0.5, 0.75]], "relaxed_in": "r²SCAN", "starting_structure": "a calculated one from the Open Quantum Materials Database"}, "ground_state": {"method": "r²SCAN", "program": "dft", "energy_above_hull_meV_per_atom": 33, "magnetic_order": "none"}, "notes_on_the_results": {"notes": ["The plasma frequency is 3.95 eV in the ab plane and 3.84 along c, with a root mean square of 3.92. On their own k-mesh, these sums have 0.58 states per eV and atom at the Fermi level.", "The resistivity times λ is 15.4 × 10⁻¹⁶ Ω m² in the ab plane and 18.5 along c, with a harmonic mean of 16.3."]}, "run_times": {"this_property": ["r²SCAN single point with band energies, 3 runs (5 atoms, 400 k-points): from 12 s (bands at 87 k-points) to 35 s (bands at 320 k-points) on 4 vCPUs (AMD EPYC), summing to 67 s.", "BoltzTraP2, band interpolation and Boltzmann transport, 2 runs (5 atoms, 4 bands): 6 s (87 irreducible k-points) and 6 s (180 irreducible k-points) on 4 vCPUs (Intel Xeon).", "Together these used 5.3 vCPU-minutes."]}}